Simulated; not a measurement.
{"material": "amorphous Si₀.₇B₀.₃O₀.₄₁N₀.₉₆ on 4H-SiC", "family": "amorphous insulators on GaN and silicon carbide", "design": {"channel": "4H-SiC", "host": "Si", "guest": "B", "share": 0.3, "nitrogen": 0.7}, "what": "one periodic stack of amorphous Si₀.₇B₀.₃O₀.₄₁N₀.₉₆ and 4H-SiC(0001), with two interfaces", "formula": "B16C120H24N58O25Si158", "method": "Quenched from the melt with the learned potential PET-MAD, and partly relaxed in r²SCAN with the channel's inner planes held. The barriers use this stack's line-up, HSE06 edges for the channel, and dielectric-dependent PBE0 edges for the vibrating glass. The channel is two mirrored halves, whose backs are capped with hydrogen and face each other across a gap.", "check_against_measurements": {"summary": "Barriers for holes were compared with 18 photoemission values from three groups, mostly of simple oxides on GaN. A change of insulator within one group's values was 0.63 eV off, against 1.03 eV for predicting no change, but among the metal oxides alone it was hardly better than predicting no change. Barriers for electrons failed the same check (1.6 eV off, no better than no change), and oxynitrides, the interface's own dipole and the other properties are unchecked.", "properties": {"barrier for holes": {"bar": "missed, with an error in a change of 0.63 eV, where 0.5 was allowed and predicting no change gives 1.03", "least_change_taken_as_resolved": "0.65 eV"}}, "failed": {"barrier for electrons": "an error in a change of 1.63 eV, against a bar of 0.50 and 1.60 for predicting no change"}}, "known_limit": "Against 12 measured cases on GaN and SiC, ten of this method's conduction edges were within about 0.8 eV, as often high as low. MgO's was about 3 eV too low, and that of an oxide of Al and Ti 1.5 eV too high. So a change in the barrier for electrons between insulators was no better than predicting none.", "caveats": ["By our own rule, a cell is partly crystallised if its cations' strongest Bragg peak is over half a perfect crystal's. Glassy ones have 0.15 to 0.4 of it, and some lie between.", "The hybrid's gaps of these glasses can miss those of real films by about 2 eV either way. Silica's is 9.9 eV against a measured 8.9 (Afanas'ev and Stesmans, 2000), and MgO's barriers on GaN are 2.3 eV for holes and 0.1 for electrons, against a measured 1.2 and 2.8 (Supardan and colleagues, 2019)."], "quench_ps": 13.8, "partly_crystallised": false, "strongest_bragg_peak_of_the_cations": 0.171, "barriers_ev": {"electrons": 2.756, "holes": 0.014}, "r2scan_gap_at_one_k_point_ev": 1.696, "largest_force_left_ev_angstrom": 0.08, "structure_from_learned_potential": {"lattice_angstrom": [[9.228, 5.328, 0.0], [-9.228, 5.328, 0.0], [0.0, 0.0, 46.151]], "sites_fractional": [["Si", 0.011, 0.5077, 0.5969], ["Si", 0.1766, 0.8464, 0.5954], ["Si", 0.9982, 0.004, 0.5924], ["Si", 0.1686, 0.3348, 0.5939], ["Si", 0.3341, 0.6716, 0.5948], ["Si", 0.3435, 0.1708, 0.5958], ["Si", 0.5104, 0.5021, 0.5947], ["Si", 0.6656, 0.83, 0.5922], ["Si", 0.5077, 0.0013, 0.5926], ["Si", 0.6726, 0.3344, 0.5925], ["Si", 0.8393, 0.6721, 0.5926], ["Si", 0.8393, 0.1734, 0.59], ["C", 0.1706, 0.6751, 0.5812], ["C", 0.3414, 0.006, 0.5807], ["C", 0.173, 0.169, 0.5813], ["C", 0.3388, 0.503, 0.5829], ["C", 0.5004, 0.8327, 0.5794], ["C", 0.5049, 0.335, 0.5807], ["C", 0.6709, 0.667, 0.5788], ["C", 0.8322, 0.0008, 0.5788], ["C", 0.6701, 0.17, 0.5788], ["C", 0.8396, 0.5023, 0.582], ["C", 0.0067, 0.8396, 0.581], ["C", 0.0076, 0.3407, 0.5792], ["Si", 0.1673, 0.6684, 0.5399], ["Si", 0.3343, 0.0008, 0.5394], ["Si", 0.1682, 0.167, 0.5396], ["Si", 0.3343, 0.5008, 0.5401], ["Si", 0.4993, 0.8327, 0.5388], ["Si", 0.5004, 0.3333, 0.5392], ["Si", 0.6668, 0.6663, 0.5386], ["Si", 0.8329, 0.9997, 0.5384], ["Si", 0.6667, 0.1672, 0.5383], ["Si", 0.8346, 0.5001, 0.5397], ["Si", 0.0015, 0.8345, 0.5394], ["Si", 0.002, 0.3355, 0.5389], ["C", 0.1667, 0.5, 0.5257], ["C", 0.3333, 0.8333, 0.5257], ["C", 0.1667, 1.0, 0.5257], ["C", 0.3333, 0.3333, 0.5257], ["C", 0.5, 0.6667, 0.5257], ["C", 0.5, 0.1667, 0.5257], ["C", 0.6667, 0.5, 0.5257], ["C", 0.8333, 0.8333, 0.5257], ["C", 0.6667, 1.0, 0.5257], ["C", 0.8333, 0.3333, 0.5257], ["C", 0.0, 0.6667, 0.5257], ["C", 0.0, 0.1667, 0.5257], ["Si", 0.1667, 0.5, 0.4847], ["Si", 0.3333, 0.8333, 0.4847], ["Si", 0.1667, 1.0, 0.4847], ["Si", 0.3333, 0.3333, 0.4847], ["Si", 0.5, 0.6667, 0.4847], ["Si", 0.5, 0.1667, 0.4847], ["Si", 0.6667, 0.5, 0.4847], ["Si", 0.8333, 0.8333, 0.4847], ["Si", 0.6667, 1.0, 0.4847], ["Si", 0.8333, 0.3333, 0.4847], ["Si", 0.0, 0.6667, 0.4847], ["Si", 0.0, 0.1667, 0.4847], ["C", 0.1667, 0.6667, 0.471], ["C", 0.3333, 0.0, 0.471], ["C", 0.1667, 0.1667, 0.471], ["C", 0.3333, 0.5, 0.471], ["C", 0.5, 0.8333, 0.471], ["C", 0.5, 0.3333, 0.471], ["C", 0.6667, 0.6667, 0.471], ["C", 0.8333, 0.0, 0.471], ["C", 0.6667, 0.1667, 0.471], ["C", 0.8333, 0.5, 0.471], ["C", 0.0, 0.8333, 0.471], ["C", 0.0, 0.3333, 0.471], ["Si", 0.1667, 0.6667, 0.4301], ["Si", 0.3333, 0.0, 0.4301], ["Si", 0.1667, 0.1667, 0.4301], ["Si", 0.3333, 0.5, 0.4301], ["Si", 0.5, 0.8333, 0.4301], ["Si", 0.5, 0.3333, 0.4301], ["Si", 0.6667, 0.6667, 0.4301], ["Si", 0.8333, 0.0, 0.4301], ["Si", 0.6667, 0.1667, 0.4301], ["Si", 0.8333, 0.5, 0.4301], ["Si", 0.0, 0.8333, 0.4301], ["Si", 0.0, 0.3333, 0.4301], ["C", 1.0, 0.5, 0.4166], ["C", 0.1667, 0.8333, 0.4166], ["C", 0.0, 0.0, 0.4166], ["C", 0.1667, 0.3333, 0.4166], ["C", 0.3333, 0.6667, 0.4166], ["C", 0.3333, 0.1667, 0.4166], ["C", 0.5, 0.5, 0.4166], ["C", 0.6667, 0.8333, 0.4166], ["C", 0.5, 1.0, 0.4166], ["C", 0.6667, 0.3333, 0.4166], ["C", 0.8333, 0.6667, 0.4166], ["C", 0.8333, 0.1667, 0.4166], ["Si", 1.0, 0.5, 0.3756], ["Si", 0.1667, 0.8333, 0.3756], ["Si", 0.0, 0.0, 0.3756], ["Si", 0.1667, 0.3333, 0.3756], ["Si", 0.3333, 0.6667, 0.3756], ["Si", 0.3333, 0.1667, 0.3756], ["Si", 0.5, 0.5, 0.3756], ["Si", 0.6667, 0.8333, 0.3756], ["Si", 0.5, 1.0, 0.3756], ["Si", 0.6667, 0.3333, 0.3756], ["Si", 0.8333, 0.6667, 0.3756], ["Si", 0.8333, 0.1667, 0.3756], ["C", 0.1667, 0.6667, 0.3619], ["C", 0.3333, 0.0, 0.3619], ["C", 0.1667, 0.1667, 0.3619], ["C", 0.3333, 0.5, 0.3619], ["C", 0.5, 0.8333, 0.3619], ["C", 0.5, 0.3333, 0.3619], ["C", 0.6667, 0.6667, 0.3619], ["C", 0.8333, 0.0, 0.3619], ["C", 0.6667, 0.1667, 0.3619], ["C", 0.8333, 0.5, 0.3619], ["C", 0.0, 0.8333, 0.3619], ["C", 0.0, 0.3333, 0.3619], ["H", 0.1667, 0.6667, 0.3387], ["H", 0.3333, 0.0, 0.3387], ["H", 0.1667, 0.1667, 0.3387], ["H", 0.3333, 0.5, 0.3387], ["H", 0.5, 0.8333, 0.3387], ["H", 0.5, 0.3333, 0.3387], ["H", 0.6667, 0.6667, 0.3387], ["H", 0.8333, 0.0, 0.3387], ["H", 0.6667, 0.1667, 0.3387], ["H", 0.8333, 0.5, 0.3387], ["H", 0.0, 0.8333, 0.3387], ["H", 0.0, 0.3333, 0.3387], ["Si", 0.0034, 0.5079, 0.9971], ["Si", 0.166, 0.8358, 0.9995], ["Si", 0.9978, 0.0061, 0.0012], ["Si", 0.1606, 0.3448, 0.9992], ["Si", 0.351, 0.6622, 0.9998], ["Si", 0.3262, 0.1678, 0.0023], ["Si", 0.4884, 0.5193, 0.0006], ["Si", 0.6771, 0.8406, 0.9986], ["Si", 0.502, 0.0067, 0.0], ["Si", 0.656, 0.3366, 0.9986], ["Si", 0.835, 0.6691, 0.9995], ["Si", 0.826, 0.1669, 0.0016], ["C", 0.1744, 0.6704, 0.0113], ["C", 0.3325, 0.0021, 0.0134], ["C", 0.164, 0.1743, 0.0129], ["C", 0.3223, 0.4953, 0.0176], ["C", 0.5067, 0.84, 0.0118], ["C", 0.4929, 0.3417, 0.0118], ["C", 0.6687, 0.6706, 0.0129], ["C", 0.8345, 0.0054, 0.0152], ["C", 0.663, 0.174, 0.0141], ["C", 0.8318, 0.5003, 0.0114], ["C", 0.0001, 0.8372, 0.0139], ["C", 0.9937, 0.3373, 0.0125], ["Si", 0.1687, 0.6671, 0.0536], ["Si", 0.3329, 0.9995, 0.0548], ["Si", 0.1664, 0.1688, 0.0547], ["Si", 0.3311, 0.4987, 0.0565], ["Si", 0.5013, 0.8345, 0.0539], ["Si", 0.4988, 0.3355, 0.0542], ["Si", 0.6675, 0.6675, 0.0543], ["Si", 0.8333, 0.0003, 0.0552], ["Si", 0.6664, 0.1684, 0.0548], ["Si", 0.8333, 0.4994, 0.0537], ["Si", 0.9996, 0.8337, 0.0547], ["Si", 0.9993, 0.3349, 0.0541], ["C", 0.1667, 0.5, 0.0681], ["C", 0.3333, 0.8333, 0.0681], ["C", 0.1667, 1.0, 0.0681], ["C", 0.3333, 0.3333, 0.0681], ["C", 0.5, 0.6667, 0.0681], ["C", 0.5, 0.1667, 0.0681], ["C", 0.6667, 0.5, 0.0681], ["C", 0.8333, 0.8333, 0.0681], ["C", 0.6667, 1.0, 0.0681], ["C", 0.8333, 0.3333, 0.0681], ["C", 0.0, 0.6667, 0.0681], ["C", 0.0, 0.1667, 0.0681], ["Si", 0.1667, 0.5, 0.1091], ["Si", 0.3333, 0.8333, 0.1091], ["Si", 0.1667, 1.0, 0.1091], ["Si", 0.3333, 0.3333, 0.1091], ["Si", 0.5, 0.6667, 0.1091], ["Si", 0.5, 0.1667, 0.1091], ["Si", 0.6667, 0.5, 0.1091], ["Si", 0.8333, 0.8333, 0.1091], ["Si", 0.6667, 1.0, 0.1091], ["Si", 0.8333, 0.3333, 0.1091], ["Si", 0.0, 0.6667, 0.1091], ["Si", 0.0, 0.1667, 0.1091], ["C", 0.1667, 0.6667, 0.1228], ["C", 0.3333, 0.0, 0.1228], ["C", 0.1667, 0.1667, 0.1228], ["C", 0.3333, 0.5, 0.1228], ["C", 0.5, 0.8333, 0.1228], ["C", 0.5, 0.3333, 0.1228], ["C", 0.6667, 0.6667, 0.1228], ["C", 0.8333, 0.0, 0.1228], ["C", 0.6667, 0.1667, 0.1228], ["C", 0.8333, 0.5, 0.1228], ["C", 0.0, 0.8333, 0.1228], ["C", 0.0, 0.3333, 0.1228], ["Si", 0.1667, 0.6667, 0.1637], ["Si", 0.3333, 0.0, 0.1637], ["Si", 0.1667, 0.1667, 0.1637], ["Si", 0.3333, 0.5, 0.1637], ["Si", 0.5, 0.8333, 0.1637], ["Si", 0.5, 0.3333, 0.1637], ["Si", 0.6667, 0.6667, 0.1637], ["Si", 0.8333, 0.0, 0.1637], ["Si", 0.6667, 0.1667, 0.1637], ["Si", 0.8333, 0.5, 0.1637], ["Si", 0.0, 0.8333, 0.1637], ["Si", 0.0, 0.3333, 0.1637], ["C", 1.0, 0.5, 0.1772], ["C", 0.1667, 0.8333, 0.1772], ["C", 0.0, 0.0, 0.1772], ["C", 0.1667, 0.3333, 0.1772], ["C", 0.3333, 0.6667, 0.1772], ["C", 0.3333, 0.1667, 0.1772], ["C", 0.5, 0.5, 0.1772], ["C", 0.6667, 0.8333, 0.1772], ["C", 0.5, 1.0, 0.1772], ["C", 0.6667, 0.3333, 0.1772], ["C", 0.8333, 0.6667, 0.1772], ["C", 0.8333, 0.1667, 0.1772], ["Si", 1.0, 0.5, 0.2182], ["Si", 0.1667, 0.8333, 0.2182], ["Si", 0.0, 0.0, 0.2182], ["Si", 0.1667, 0.3333, 0.2182], ["Si", 0.3333, 0.6667, 0.2182], ["Si", 0.3333, 0.1667, 0.2182], ["Si", 0.5, 0.5, 0.2182], ["Si", 0.6667, 0.8333, 0.2182], ["Si", 0.5, 1.0, 0.2182], ["Si", 0.6667, 0.3333, 0.2182], ["Si", 0.8333, 0.6667, 0.2182], ["Si", 0.8333, 0.1667, 0.2182], ["C", 0.1667, 0.6667, 0.2319], ["C", 0.3333, 0.0, 0.2319], ["C", 0.1667, 0.1667, 0.2319], ["C", 0.3333, 0.5, 0.2319], ["C", 0.5, 0.8333, 0.2319], ["C", 0.5, 0.3333, 0.2319], ["C", 0.6667, 0.6667, 0.2319], ["C", 0.8333, 0.0, 0.2319], ["C", 0.6667, 0.1667, 0.2319], ["C", 0.8333, 0.5, 0.2319], ["C", 0.0, 0.8333, 0.2319], ["C", 0.0, 0.3333, 0.2319], ["H", 0.1667, 0.6667, 0.2551], ["H", 0.3333, 0.0, 0.2551], ["H", 0.1667, 0.1667, 0.2551], ["H", 0.3333, 0.5, 0.2551], ["H", 0.5, 0.8333, 0.2551], ["H", 0.5, 0.3333, 0.2551], ["H", 0.6667, 0.6667, 0.2551], ["H", 0.8333, 0.0, 0.2551], ["H", 0.6667, 0.1667, 0.2551], ["H", 0.8333, 0.5, 0.2551], ["H", 0.0, 0.8333, 0.2551], ["H", 0.0, 0.3333, 0.2551], ["N", 0.9817, 0.9604, 0.8627], ["O", 0.1974, 0.8883, 0.6311], ["O", 0.6069, 0.3143, 0.963], ["O", 0.3344, 0.9542, 0.8779], ["Si", 0.8977, 0.544, 0.7478], ["B", 0.4475, 0.6079, 0.9415], ["B", 0.1877, 0.774, 0.7535], ["Si", 0.2848, 0.0202, 0.6553], ["N", 0.9168, 0.6876, 0.8323], ["N", 0.3777, 0.9964, 0.6828], ["N", 0.7598, 0.9759, 0.708], ["Si", 0.645, 0.7144, 0.8946], ["Si", 0.509, 0.8317, 0.6442], ["N", 0.5303, 0.8459, 0.6801], ["N", 0.84, 0.5935, 0.7749], ["Si", 0.075, 0.4773, 0.8759], ["Si", 0.2857, 0.5286, 0.7099], ["Si", 0.6947, 0.2927, 0.8517], ["N", 0.1309, 0.008, 0.9128], ["N", 0.82, 0.8065, 0.9118], ["O", 0.8484, 0.8744, 0.8144], ["N", 0.9464, 0.1935, 0.7987], ["N", 0.0191, 0.7248, 0.6912], ["N", 0.8715, 0.0693, 0.9104], ["N", 0.4753, 0.6351, 0.7141], ["Si", 0.1779, 0.6057, 0.6523], ["N", 0.6368, 0.7941, 0.629], ["N", 0.5211, 0.0407, 0.9627], ["N", 0.9848, 0.5667, 0.8745], ["O", 0.2312, 0.9063, 0.7422], ["B", 0.4685, 0.319, 0.87], ["O", 0.7954, 0.2544, 0.8728], ["N", 0.264, 0.3574, 0.6988], ["N", 0.6228, 0.5381, 0.8116], ["O", 0.204, 0.2706, 0.8292], ["N", 0.2368, 0.7317, 0.7793], ["Si", 0.5277, 0.3393, 0.6479], ["N", 0.5507, 0.358, 0.6845], ["N", 0.5498, 0.4965, 0.632], ["Si", 0.6874, 0.6735, 0.643], ["N", 0.8135, 0.9425, 0.7656], ["Si", 0.1521, 0.5465, 0.7694], ["B", 0.8182, 0.0996, 0.6878], ["O", 0.6771, 0.1493, 0.9227], ["N", 0.1442, 0.0397, 0.6719], ["N", 0.9714, 0.1684, 0.6791], ["O", 0.6904, 0.9905, 0.8159], ["Si", 0.856, 0.0254, 0.9478], ["N", 0.5389, 0.0005, 0.6298], ["O", 0.0573, 0.4137, 0.9096], ["N", 0.801, 0.1348, 0.9649], ["N", 0.8425, 0.1885, 0.627], ["N", 0.689, 0.1701, 0.7739], ["Si", 0.9878, 0.1942, 0.6433], ["O", 0.1656, 0.4657, 0.7987], ["Si", 0.0892, 0.3228, 0.8195], ["O", 0.9575, 0.4283, 0.7666], ["B", 0.093, 0.6605, 0.7042], ["N", 0.0314, 0.555, 0.959], ["N", 0.8556, 0.6679, 0.9615], ["N", 0.1877, 0.6031, 0.6898], ["O", 0.6606, 0.3028, 0.6316], ["O", 0.4202, 0.1515, 0.9167], ["Si", 0.3988, 0.696, 0.8474], ["O", 0.8332, 0.6901, 0.6277], ["Si", 0.4677, 0.9799, 0.8565], ["N", 0.2991, 0.1571, 0.7174], ["Si", 0.7897, 0.5524, 0.8084], ["B", 0.3576, 0.8404, 0.798], ["B", 0.353, 0.6359, 0.8953], ["O", 0.0349, 0.0582, 0.7259], ["B", 0.5609, 0.6233, 0.7997], ["N", 0.4412, 0.607, 0.9726], ["N", 0.1327, 0.8336, 0.9613], ["N", 0.0322, 0.5199, 0.6331], ["Si", 0.1361, 0.9913, 0.949], ["Si", 0.5415, 0.0035, 0.6939], ["N", 0.7308, 0.713, 0.6781], ["Si", 0.57, 0.5935, 0.7389], ["Si", 0.6404, 0.7883, 0.6994], ["N", 0.4628, 0.9712, 0.7838], ["N", 0.7954, 0.5056, 0.7155], ["N", 0.5106, 0.0445, 0.7289], ["O", 0.3106, 0.1308, 0.9647], ["Si", 0.5602, 0.5668, 0.8431], ["N", 0.5621, 0.136, 0.8356], ["O", 0.1433, 0.316, 0.6296], ["N", 0.5755, 0.6167, 0.9274], ["Si", 0.7468, 0.1148, 0.8943], ["B", 0.0448, 0.0084, 0.6517], ["N", 0.0112, 0.0299, 0.9632], ["N", 0.2554, 0.5939, 0.871], ["Si", 0.2872, 0.0642, 0.8925], ["B", 0.552, 0.0574, 0.759], ["Si", 0.8336, 0.0033, 0.8007], ["O", 0.1526, 0.3814, 0.964], ["N", 0.5957, 0.6821, 0.771], ["B", 0.733, 0.7921, 0.7586], ["O", 0.6016, 0.9929, 0.877], ["B", 0.6683, 0.1061, 0.9507], ["B", 0.96, 0.6315, 0.854], ["O", 0.2268, 0.5026, 0.7435], ["N", 0.43, 0.4231, 0.8607], ["Si", 0.3416, 0.0257, 0.719], ["N", 0.0814, 0.6435, 0.7373], ["Si", 0.8697, 0.8129, 0.8453], ["N", 0.977, 0.0248, 0.6293], ["N", 0.7271, 0.8557, 0.9625], ["Si", 0.6878, 0.1586, 0.6429], ["N", 0.4945, 0.7205, 0.8819], ["O", 0.6058, 0.3436, 0.8731], ["N", 0.3236, 0.1899, 0.8673], ["N", 0.4737, 0.637, 0.8225], ["Si", 0.8503, 0.6849, 0.7009], ["Si", 0.7477, 0.7248, 0.9436], ["Si", 0.6074, 0.0756, 0.8056], ["N", 0.5406, 0.4248, 0.733], ["B", 0.2975, 0.2908, 0.8508], ["Si", 0.141, 0.4913, 0.9395], ["N", 0.3875, 0.8369, 0.8308], ["Si", 0.8724, 0.2489, 0.7709], ["O", 0.0395, 0.3595, 0.8498], ["O", 0.913, 0.2056, 0.7402], ["Si", 0.1434, 0.1597, 0.7005], ["Si", 0.4751, 0.1633, 0.949], ["Si", 0.8827, 0.0414, 0.7352], ["N", 0.3225, 0.5993, 0.9259], ["Si", 0.9561, 0.9655, 0.8971], ["B", 0.6426, 0.4268, 0.7108], ["N", 0.376, 0.182, 0.6344], ["O", 0.7756, 0.4036, 0.8249], ["N", 0.7067, 0.1382, 0.6786], ["N", 0.7044, 0.6881, 0.8623], ["N", 0.3383, 0.6942, 0.6331], ["B", 0.0049, 0.6819, 0.9571], ["N", 0.745, 0.738, 0.7293], ["Si", 0.4062, 0.3287, 0.7082]]}, "structure_after_r2scan": {"lattice_angstrom": [[9.228, 5.328, 0.0], [-9.228, 5.328, 0.0], [0.0, 0.0, 46.151]], "sites_fractional": [["Si", 0.0092, 0.5045, 0.5968], ["Si", 0.1744, 0.8422, 0.5952], ["Si", 0.9971, 0.0008, 0.5926], ["Si", 0.166, 0.3308, 0.5942], ["Si", 0.3316, 0.6675, 0.595], ["Si", 0.3408, 0.1664, 0.5958], ["Si", 0.5085, 0.4975, 0.5948], ["Si", 0.6638, 0.8256, 0.5924], ["Si", 0.5063, 0.9971, 0.5929], ["Si", 0.6709, 0.3304, 0.593], ["Si", 0.8377, 0.669, 0.5927], ["Si", 0.8377, 0.1702, 0.5905], ["C", 0.1692, 0.6721, 0.5809], ["C", 0.3402, 0.0025, 0.5806], ["C", 0.1715, 0.1661, 0.5812], ["C", 0.3369, 0.4993, 0.583], ["C", 0.499, 0.8292, 0.5793], ["C", 0.5034, 0.3308, 0.5806], ["C", 0.6694, 0.6635, 0.5787], ["C", 0.8308, 0.9977, 0.579], ["C", 0.6688, 0.1668, 0.579], ["C", 0.8375, 0.4993, 0.582], ["C", 0.0051, 0.8363, 0.5808], ["C", 0.0058, 0.3373, 0.5793], ["Si", 0.1671, 0.6679, 0.5399], ["Si", 0.3343, 0.0003, 0.5396], ["Si", 0.168, 0.1666, 0.5397], ["Si", 0.3339, 0.5, 0.5403], ["Si", 0.499, 0.8322, 0.539], ["Si", 0.5002, 0.3326, 0.5394], ["Si", 0.6666, 0.6657, 0.5387], ["Si", 0.8324, 0.9991, 0.5387], ["Si", 0.6665, 0.1667, 0.5385], ["Si", 0.8341, 0.4994, 0.5399], ["Si", 0.0013, 0.834, 0.5395], ["Si", 0.0016, 0.3349, 0.5391], ["C", 0.1667, 0.5, 0.5257], ["C", 0.3333, 0.8333, 0.5257], ["C", 0.1667, 1.0, 0.5257], ["C", 0.3333, 0.3333, 0.5257], ["C", 0.5, 0.6667, 0.5257], ["C", 0.5, 0.1667, 0.5257], ["C", 0.6667, 0.5, 0.5257], ["C", 0.8333, 0.8333, 0.5257], ["C", 0.6667, 1.0, 0.5257], ["C", 0.8333, 0.3333, 0.5257], ["C", 0.0, 0.6667, 0.5257], ["C", 0.0, 0.1667, 0.5257], ["Si", 0.1667, 0.5, 0.4847], ["Si", 0.3333, 0.8333, 0.4847], ["Si", 0.1667, 1.0, 0.4847], ["Si", 0.3333, 0.3333, 0.4847], ["Si", 0.5, 0.6667, 0.4847], ["Si", 0.5, 0.1667, 0.4847], ["Si", 0.6667, 0.5, 0.4847], ["Si", 0.8333, 0.8333, 0.4847], ["Si", 0.6667, 1.0, 0.4847], ["Si", 0.8333, 0.3333, 0.4847], ["Si", 0.0, 0.6667, 0.4847], ["Si", 0.0, 0.1667, 0.4847], ["C", 0.1667, 0.6667, 0.471], ["C", 0.3333, 0.0, 0.471], ["C", 0.1667, 0.1667, 0.471], ["C", 0.3333, 0.5, 0.471], ["C", 0.5, 0.8333, 0.471], ["C", 0.5, 0.3333, 0.471], ["C", 0.6667, 0.6667, 0.471], ["C", 0.8333, 0.0, 0.471], ["C", 0.6667, 0.1667, 0.471], ["C", 0.8333, 0.5, 0.471], ["C", 0.0, 0.8333, 0.471], ["C", 0.0, 0.3333, 0.471], ["Si", 0.1667, 0.6667, 0.4301], ["Si", 0.3333, 0.0, 0.4301], ["Si", 0.1667, 0.1667, 0.4301], ["Si", 0.3333, 0.5, 0.4301], ["Si", 0.5, 0.8333, 0.4301], ["Si", 0.5, 0.3333, 0.4301], ["Si", 0.6667, 0.6667, 0.4301], ["Si", 0.8333, 0.0, 0.4301], ["Si", 0.6667, 0.1667, 0.4301], ["Si", 0.8333, 0.5, 0.4301], ["Si", 0.0, 0.8333, 0.4301], ["Si", 0.0, 0.3333, 0.4301], ["C", 1.0, 0.5, 0.4166], ["C", 0.1667, 0.8333, 0.4166], ["C", 0.0, 0.0, 0.4166], ["C", 0.1667, 0.3333, 0.4166], ["C", 0.3333, 0.6667, 0.4166], ["C", 0.3333, 0.1667, 0.4166], ["C", 0.5, 0.5, 0.4166], ["C", 0.6667, 0.8333, 0.4166], ["C", 0.5, 1.0, 0.4166], ["C", 0.6667, 0.3333, 0.4166], ["C", 0.8333, 0.6667, 0.4166], ["C", 0.8333, 0.1667, 0.4166], ["Si", 1.0, 0.5, 0.3756], ["Si", 0.1667, 0.8333, 0.3756], ["Si", 0.0, 0.0, 0.3756], ["Si", 0.1667, 0.3333, 0.3756], ["Si", 0.3333, 0.6667, 0.3756], ["Si", 0.3333, 0.1667, 0.3756], ["Si", 0.5, 0.5, 0.3756], ["Si", 0.6667, 0.8333, 0.3756], ["Si", 0.5, 1.0, 0.3756], ["Si", 0.6667, 0.3333, 0.3756], ["Si", 0.8333, 0.6667, 0.3756], ["Si", 0.8333, 0.1667, 0.3756], ["C", 0.1667, 0.6667, 0.3619], ["C", 0.3333, 0.0, 0.3619], ["C", 0.1667, 0.1667, 0.3619], ["C", 0.3333, 0.5, 0.3619], ["C", 0.5, 0.8333, 0.3619], ["C", 0.5, 0.3333, 0.3619], ["C", 0.6667, 0.6667, 0.3619], ["C", 0.8333, 0.0, 0.3619], ["C", 0.6667, 0.1667, 0.3619], ["C", 0.8333, 0.5, 0.3619], ["C", 0.0, 0.8333, 0.3619], ["C", 0.0, 0.3333, 0.3619], ["H", 0.1667, 0.6667, 0.3387], ["H", 0.3333, 0.0, 0.3387], ["H", 0.1667, 0.1667, 0.3387], ["H", 0.3333, 0.5, 0.3387], ["H", 0.5, 0.8333, 0.3387], ["H", 0.5, 0.3333, 0.3387], ["H", 0.6667, 0.6667, 0.3387], ["H", 0.8333, 0.0, 0.3387], ["H", 0.6667, 0.1667, 0.3387], ["H", 0.8333, 0.5, 0.3387], ["H", 0.0, 0.8333, 0.3387], ["H", 0.0, 0.3333, 0.3387], ["Si", 0.0015, 0.5033, 0.997], ["Si", 0.1638, 0.8316, 0.9994], ["Si", 0.996, 0.0024, 0.001], ["Si", 0.159, 0.34, 0.9993], ["Si", 0.3479, 0.6576, 0.9998], ["Si", 0.3247, 0.1638, 0.0018], ["Si", 0.4861, 0.5142, 0.0007], ["Si", 0.6747, 0.8361, 0.9986], ["Si", 0.4997, 0.0024, 0.0002], ["Si", 0.6538, 0.3319, 0.9981], ["Si", 0.8332, 0.6654, 0.9996], ["Si", 0.8241, 0.162, 0.0012], ["C", 0.1722, 0.6667, 0.0115], ["C", 0.3304, 0.9988, 0.0136], ["C", 0.1631, 0.1709, 0.013], ["C", 0.3202, 0.4913, 0.0178], ["C", 0.5044, 0.8361, 0.012], ["C", 0.4913, 0.3381, 0.0117], ["C", 0.6668, 0.6666, 0.0132], ["C", 0.8329, 0.0017, 0.0152], ["C", 0.6618, 0.1706, 0.0141], ["C", 0.8298, 0.4965, 0.0116], ["C", 0.9985, 0.8338, 0.0141], ["C", 0.9919, 0.3332, 0.0126], ["Si", 0.1686, 0.6665, 0.0536], ["Si", 0.3325, 0.9988, 0.0546], ["Si", 0.1663, 0.1684, 0.0545], ["Si", 0.3305, 0.4978, 0.0564], ["Si", 0.5009, 0.8339, 0.0539], ["Si", 0.4985, 0.335, 0.054], ["Si", 0.6672, 0.6667, 0.0543], ["Si", 0.8332, 0.9997, 0.0551], ["Si", 0.6664, 0.1681, 0.0546], ["Si", 0.8327, 0.4982, 0.0536], ["Si", 0.9993, 0.8333, 0.0546], ["Si", 0.9987, 0.334, 0.054], ["C", 0.1667, 0.5, 0.0681], ["C", 0.3333, 0.8333, 0.0681], ["C", 0.1667, 1.0, 0.0681], ["C", 0.3333, 0.3333, 0.0681], ["C", 0.5, 0.6667, 0.0681], ["C", 0.5, 0.1667, 0.0681], ["C", 0.6667, 0.5, 0.0681], ["C", 0.8333, 0.8333, 0.0681], ["C", 0.6667, 1.0, 0.0681], ["C", 0.8333, 0.3333, 0.0681], ["C", 0.0, 0.6667, 0.0681], ["C", 0.0, 0.1667, 0.0681], ["Si", 0.1667, 0.5, 0.1091], ["Si", 0.3333, 0.8333, 0.1091], ["Si", 0.1667, 1.0, 0.1091], ["Si", 0.3333, 0.3333, 0.1091], ["Si", 0.5, 0.6667, 0.1091], ["Si", 0.5, 0.1667, 0.1091], ["Si", 0.6667, 0.5, 0.1091], ["Si", 0.8333, 0.8333, 0.1091], ["Si", 0.6667, 1.0, 0.1091], ["Si", 0.8333, 0.3333, 0.1091], ["Si", 0.0, 0.6667, 0.1091], ["Si", 0.0, 0.1667, 0.1091], ["C", 0.1667, 0.6667, 0.1228], ["C", 0.3333, 0.0, 0.1228], ["C", 0.1667, 0.1667, 0.1228], ["C", 0.3333, 0.5, 0.1228], ["C", 0.5, 0.8333, 0.1228], ["C", 0.5, 0.3333, 0.1228], ["C", 0.6667, 0.6667, 0.1228], ["C", 0.8333, 0.0, 0.1228], ["C", 0.6667, 0.1667, 0.1228], ["C", 0.8333, 0.5, 0.1228], ["C", 0.0, 0.8333, 0.1228], ["C", 0.0, 0.3333, 0.1228], ["Si", 0.1667, 0.6667, 0.1637], ["Si", 0.3333, 0.0, 0.1637], ["Si", 0.1667, 0.1667, 0.1637], ["Si", 0.3333, 0.5, 0.1637], ["Si", 0.5, 0.8333, 0.1637], ["Si", 0.5, 0.3333, 0.1637], ["Si", 0.6667, 0.6667, 0.1637], ["Si", 0.8333, 0.0, 0.1637], ["Si", 0.6667, 0.1667, 0.1637], ["Si", 0.8333, 0.5, 0.1637], ["Si", 0.0, 0.8333, 0.1637], ["Si", 0.0, 0.3333, 0.1637], ["C", 1.0, 0.5, 0.1772], ["C", 0.1667, 0.8333, 0.1772], ["C", 0.0, 0.0, 0.1772], ["C", 0.1667, 0.3333, 0.1772], ["C", 0.3333, 0.6667, 0.1772], ["C", 0.3333, 0.1667, 0.1772], ["C", 0.5, 0.5, 0.1772], ["C", 0.6667, 0.8333, 0.1772], ["C", 0.5, 1.0, 0.1772], ["C", 0.6667, 0.3333, 0.1772], ["C", 0.8333, 0.6667, 0.1772], ["C", 0.8333, 0.1667, 0.1772], ["Si", 1.0, 0.5, 0.2182], ["Si", 0.1667, 0.8333, 0.2182], ["Si", 0.0, 0.0, 0.2182], ["Si", 0.1667, 0.3333, 0.2182], ["Si", 0.3333, 0.6667, 0.2182], ["Si", 0.3333, 0.1667, 0.2182], ["Si", 0.5, 0.5, 0.2182], ["Si", 0.6667, 0.8333, 0.2182], ["Si", 0.5, 1.0, 0.2182], ["Si", 0.6667, 0.3333, 0.2182], ["Si", 0.8333, 0.6667, 0.2182], ["Si", 0.8333, 0.1667, 0.2182], ["C", 0.1667, 0.6667, 0.2319], ["C", 0.3333, 0.0, 0.2319], ["C", 0.1667, 0.1667, 0.2319], ["C", 0.3333, 0.5, 0.2319], ["C", 0.5, 0.8333, 0.2319], ["C", 0.5, 0.3333, 0.2319], ["C", 0.6667, 0.6667, 0.2319], ["C", 0.8333, 0.0, 0.2319], ["C", 0.6667, 0.1667, 0.2319], ["C", 0.8333, 0.5, 0.2319], ["C", 0.0, 0.8333, 0.2319], ["C", 0.0, 0.3333, 0.2319], ["H", 0.1667, 0.6667, 0.2551], ["H", 0.3333, 0.0, 0.2551], ["H", 0.1667, 0.1667, 0.2551], ["H", 0.3333, 0.5, 0.2551], ["H", 0.5, 0.8333, 0.2551], ["H", 0.5, 0.3333, 0.2551], ["H", 0.6667, 0.6667, 0.2551], ["H", 0.8333, 0.0, 0.2551], ["H", 0.6667, 0.1667, 0.2551], ["H", 0.8333, 0.5, 0.2551], ["H", 0.0, 0.8333, 0.2551], ["H", 0.0, 0.3333, 0.2551], ["N", 0.976, 0.9421, 0.8626], ["O", 0.1933, 0.8822, 0.6306], ["O", 0.6011, 0.3064, 0.9627], ["O", 0.3244, 0.9357, 0.8781], ["Si", 0.8885, 0.5245, 0.7481], ["B", 0.4426, 0.5987, 0.9417], ["B", 0.1786, 0.7576, 0.7537], ["Si", 0.2798, 0.0118, 0.6553], ["N", 0.9107, 0.6678, 0.8328], ["N", 0.3715, 0.9842, 0.6825], ["N", 0.7538, 0.961, 0.7083], ["Si", 0.6381, 0.6969, 0.8946], ["Si", 0.5055, 0.8233, 0.6445], ["N", 0.5253, 0.8337, 0.6802], ["N", 0.8327, 0.5761, 0.7752], ["Si", 0.0673, 0.4639, 0.8762], ["Si", 0.2798, 0.5144, 0.7101], ["Si", 0.6848, 0.2727, 0.8515], ["N", 0.1233, 0.9956, 0.9127], ["N", 0.8132, 0.7912, 0.9117], ["O", 0.8375, 0.8532, 0.8148], ["N", 0.9382, 0.1759, 0.7993], ["N", 0.0116, 0.7099, 0.6918], ["N", 0.8624, 0.0531, 0.9101], ["N", 0.469, 0.6215, 0.7143], ["Si", 0.1737, 0.5986, 0.6527], ["N", 0.6319, 0.7847, 0.629], ["N", 0.5169, 0.0339, 0.963], ["N", 0.9731, 0.5496, 0.8766], ["O", 0.2214, 0.8889, 0.7418], ["B", 0.4599, 0.3008, 0.8698], ["O", 0.7855, 0.2342, 0.8725], ["N", 0.2566, 0.3422, 0.6992], ["N", 0.6164, 0.5207, 0.8121], ["O", 0.1949, 0.2586, 0.8303], ["N", 0.2268, 0.7145, 0.7794], ["Si", 0.5219, 0.3304, 0.648], ["N", 0.5434, 0.3441, 0.6844], ["N", 0.5486, 0.489, 0.6318], ["Si", 0.6837, 0.6653, 0.6432], ["N", 0.81, 0.9248, 0.766], ["Si", 0.142, 0.5303, 0.7689], ["B", 0.8113, 0.0851, 0.6882], ["O", 0.67, 0.1359, 0.9226], ["N", 0.1389, 0.0278, 0.6719], ["N", 0.9648, 0.1539, 0.6793], ["O", 0.6819, 0.9702, 0.816], ["Si", 0.8515, 0.0161, 0.9475], ["N", 0.5388, 0.9936, 0.6298], ["O", 0.0529, 0.3996, 0.91], ["N", 0.7957, 0.125, 0.9648], ["N", 0.8408, 0.1847, 0.6275], ["N", 0.681, 0.1497, 0.7738], ["Si", 0.9846, 0.187, 0.6438], ["O", 0.1544, 0.4485, 0.7983], ["Si", 0.0802, 0.3084, 0.8198], ["O", 0.9464, 0.4086, 0.7661], ["B", 0.0844, 0.6447, 0.7047], ["N", 0.03, 0.549, 0.9591], ["N", 0.853, 0.6612, 0.9619], ["N", 0.1817, 0.5897, 0.69], ["O", 0.6569, 0.2953, 0.6316], ["O", 0.4115, 0.135, 0.9166], ["Si", 0.3909, 0.6774, 0.8475], ["O", 0.8311, 0.6872, 0.6276], ["Si", 0.4571, 0.961, 0.8564], ["N", 0.2928, 0.1423, 0.7173], ["Si", 0.7828, 0.5338, 0.8087], ["B", 0.3475, 0.822, 0.7982], ["B", 0.347, 0.6212, 0.8953], ["O", 0.0276, 0.038, 0.7256], ["B", 0.554, 0.6048, 0.7999], ["N", 0.4361, 0.6007, 0.9728], ["N", 0.1288, 0.8272, 0.9615], ["N", 0.0301, 0.5153, 0.6328], ["Si", 0.1313, 0.9838, 0.9487], ["Si", 0.5345, 0.99, 0.6941], ["N", 0.7248, 0.6993, 0.6783], ["Si", 0.5624, 0.5776, 0.7392], ["Si", 0.6346, 0.7743, 0.6999], ["N", 0.4538, 0.9518, 0.7839], ["N", 0.7873, 0.4886, 0.7156], ["N", 0.5011, 0.0268, 0.729], ["O", 0.3073, 0.1248, 0.9647], ["Si", 0.553, 0.5495, 0.8434], ["N", 0.5526, 0.1162, 0.8354], ["O", 0.1395, 0.31, 0.6298], ["N", 0.5699, 0.6052, 0.9282], ["Si", 0.7358, 0.0965, 0.8941], ["B", 0.0374, 0.0005, 0.6523], ["N", 0.0085, 0.0246, 0.9632], ["N", 0.248, 0.5771, 0.8714], ["Si", 0.278, 0.0472, 0.8921], ["B", 0.5426, 0.0386, 0.7592], ["Si", 0.8268, 0.9847, 0.8012], ["O", 0.1496, 0.3734, 0.9643], ["N", 0.5906, 0.665, 0.7714], ["B", 0.7285, 0.7741, 0.7592], ["O", 0.5886, 0.9734, 0.8778], ["B", 0.6632, 0.0966, 0.9506], ["B", 0.9504, 0.6111, 0.8549], ["O", 0.2202, 0.4867, 0.7436], ["N", 0.4233, 0.4073, 0.8616], ["Si", 0.333, 0.0088, 0.7191], ["N", 0.0731, 0.6252, 0.7377], ["Si", 0.8636, 0.7935, 0.8453], ["N", 0.9748, 0.0201, 0.6293], ["N", 0.7245, 0.8469, 0.9627], ["Si", 0.6853, 0.1504, 0.6436], ["N", 0.4883, 0.7022, 0.8819], ["O", 0.5963, 0.323, 0.873], ["N", 0.3149, 0.1724, 0.867], ["N", 0.4653, 0.6173, 0.8227], ["Si", 0.8422, 0.6693, 0.7016], ["Si", 0.7424, 0.7141, 0.9436], ["Si", 0.5989, 0.0551, 0.8056], ["N", 0.5323, 0.409, 0.7331], ["B", 0.2896, 0.2766, 0.8515], ["Si", 0.1377, 0.482, 0.9394], ["N", 0.3783, 0.818, 0.831], ["Si", 0.8646, 0.2296, 0.771], ["O", 0.0286, 0.3484, 0.8495], ["O", 0.9092, 0.1873, 0.7407], ["Si", 0.1377, 0.144, 0.7009], ["Si", 0.4708, 0.1542, 0.9485], ["Si", 0.8771, 0.0227, 0.7356], ["N", 0.3177, 0.5883, 0.9262], ["Si", 0.9479, 0.9499, 0.8967], ["B", 0.6346, 0.4108, 0.7113], ["N", 0.3717, 0.1744, 0.6342], ["O", 0.7682, 0.3841, 0.8249], ["N", 0.7012, 0.1256, 0.6791], ["N", 0.6984, 0.6709, 0.8626], ["N", 0.3344, 0.6886, 0.633], ["B", 0.0019, 0.6749, 0.9567], ["N", 0.7377, 0.7209, 0.7294], ["Si", 0.3989, 0.3143, 0.7083]]}, "definitions": "The barrier for holes is the channel's valence edge less the insulator's, and that for electrons is the insulator's conduction edge less the channel's. By our own rule, the glass's valence edge passes over one filled level for every 20 anions, which in oxides usually puts it 0.2 to 0.7 eV under the highest, and with nitrogen can put it further. Its conduction edge passes over up to as many empty levels that are spread over fewer than ten atoms.", "run_times": ["r²SCAN and HSE06 on the channel's crystal (8 atoms): 8 s on 16 vCPUs (Intel Xeon).", "melt, quench and vibrations of the glass with PET-MAD, 6 runs (135 atoms): 1,531 to 3,110 s each on 4 vCPUs (AMD EPYC, Intel Xeon).", "r²SCAN relaxation of the glass in the DFT code, with no result, 2 runs: 407 to 924 s each on 16 vCPUs (Intel Xeon).", "r²SCAN relaxation of the glass in the DFT code, 4 runs (135 atoms): 185 to 404 s each on 16 vCPUs (Intel Xeon).", "levels of the glass in the DFT code, once with HSE06 and twice with dielectric-dependent PBE0, 4 runs (135 atoms): 255 to 392 s each on 16 vCPUs (Intel Xeon).", "melt and quench of the insulator on the channel with PET-MAD, 10 runs (305 atoms): 1,459 to 2,209 s each on 16 vCPUs (AMD EPYC).", "r²SCAN relaxation of the stack in the DFT code, 10 runs (401 atoms): 203 to 559 s each on 16 vCPUs (Intel Xeon)."]}